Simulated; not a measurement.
{"formula": "La2Al3Ge", "space_group": "Pmm2", "property": "electric field gradients and quadrupole couplings", "method": {"name": "r²SCAN", "program": "dft", "known_error": "In our tests on 74 crystals, 83 quadrupole couplings of various elements lay typically 10% from the measured ones, and within 25% four times in five, though small ones can be far off."}, "notes": ["The gradients are for atoms at rest. Vzz is the tensor's principal value of largest size. A coupling is the size of eQVzz/h, for the isotope's tabulated quadrupole moment Q (Stone, IAEA, INDC(NDS)-0833, 2021). A site's number counts its element's sites in the structure's order."], "caution": "Some of these results are doubtful; see the notes after them.", "values": {"sites": {"La1": {"Vzz_1e21_V_per_m2": -3.73, "asymmetry": 0.85, "isotope": "139La", "quadrupole_coupling_size_MHz": 18.6, "highest_NQR_line_MHz": 3.67}, "La2": {"Vzz_1e21_V_per_m2": -3.99, "asymmetry": 0.99, "isotope": "139La", "quadrupole_coupling_size_MHz": 19.9, "highest_NQR_line_MHz": 3.81}, "Al1": {"Vzz_1e21_V_per_m2": 1.24, "asymmetry": 0.16, "Vzz_axis": "along a", "isotope": "27Al", "quadrupole_coupling_size_MHz": 4.39, "highest_NQR_line_MHz": 1.31}, "Al2": {"Vzz_1e21_V_per_m2": 0.95, "asymmetry": 0.28, "Vzz_axis": "along b", "isotope": "27Al", "quadrupole_coupling_size_MHz": 3.37, "highest_NQR_line_MHz": 0.996}, "Al3": {"Vzz_1e21_V_per_m2": -1.22, "asymmetry": 0.2, "Vzz_axis": "along a", "isotope": "27Al", "quadrupole_coupling_size_MHz": 4.32, "highest_NQR_line_MHz": 1.29}, "Ge": {"Vzz_1e21_V_per_m2": -3.48, "asymmetry": 0.52, "isotope": "73Ge", "quadrupole_coupling_size_MHz": 16.5, "highest_NQR_line_MHz": 2.69}}}, "structure": {"cell": {"a": 4.371, "b": 4.468, "c": 7.57}, "sites": [["La", "1a", 0, 0, 0], ["La", "1c", 0.5, 0, 0.4888], ["Al", "1b", 0, 0.5, 0.3279], ["Al", "1b", 0, 0.5, 0.6637], ["Al", "1d", 0.5, 0.5, 0.8292], ["Ge", "1d", 0.5, 0.5, 0.1592]], "relaxed_in": "r²SCAN", "starting_structure": "a calculated one from the Alexandria database"}, "ground_state": {"method": "r²SCAN", "program": "dft", "energy_above_hull_meV_per_atom": 2, "magnetic_order": "none"}, "notes_on_the_results": {"notes": ["By Löwdin's projections, Al1's p orbital along the axis of Vzz holds 0.65 electrons, and the two across it 0.79 each on average; Al2's p orbital along the axis of Vzz holds 0.83 electrons, and the two across it 0.78 each on average; Al3's p orbital along the axis of Vzz holds 0.78 electrons, and the two across it 0.76 each on average. These counts move charge from anions to cations, so they compare only between sites with like neighbours, and to about 0.03 electron. In our tests an imbalance of under 0.2 electron followed the gradient poorly.", "At La1, La2 and Ge, a coarser mesh of k-points may change the gradient by up to a quarter, or by 0.04 × 10²¹ V/m² where it is small.", "Where the asymmetry is near 1, Vzz's sign and axis say little.", "The remaining notes are on the crystal's structure and ground state.", "Learned potentials relaxed some other structures of this formula and put them higher, and DFT didn't calculate them, so one may still be lower."]}, "run_times": {"this_property": ["r²SCAN single point with electric field gradients (6 atoms, 2,700 k-points): 17 s on 16 vCPUs (AMD EPYC).", "r²SCAN single point with electric field gradients (6 atoms, 1,200 k-points): 38 s on 4 vCPUs (AMD EPYC).", "r²SCAN single point (6 atoms, 630 k-points): 24 s on 4 vCPUs (AMD EPYC).", "Together these used 8.7 vCPU-minutes."]}}